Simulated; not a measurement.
{"formula": "RaSnF4", "space_group": "P4/nmm", "property": "relaxed structure and formation energy", "method": {"name": "r²SCAN+rVV10", "program": "dft", "known_error": "On layered crystals in our tests, it missed measured formation enthalpies by 0.08 eV per atom and volumes by 1.9% on average; but in 131 F-rich crystals, r²SCAN+rVV10, mostly without a U, made every volume smaller than the measured one, by 6% on average."}, "notes": ["A learned potential took the relaxation's first steps, and DFT finished it. No distortion of lower symmetry was looked for, except any that an order of spins or orbitals brings, so the crystal may be unstable against one.", "The values with spin–orbit coupling rest on a further run, with no atom moved. All the others leave it out.", "The hull is built from a list of measured and predicted phases of these elements, in the same method. Most of those were relaxed by a learned potential and then loosely by DFT, which in a few left the potential's cell as it was.", "A label such as F1 counts that element's sites, in the structure's order.", "The formation energy is relative to bcc Ra, grey Sn and F₂ molecules.", "Our list of phases has no other structure of this formula, so none was compared.", "Nearly all the compounds of Ra from which the hull is built are copies of like elements' compounds, so a missing competing phase is likelier than usual.", "Radium has no stable isotope, so this crystal is radioactive.", "The gap of a halide in r²SCAN+rVV10 is typically 25 to 35% too narrow, by our tests."], "structure": {"origin_choice": 2, "cell": {"a": 4.352, "c": 11.095}, "sites": [["Ra", "2c", 0.25, 0.25, 0.1425], ["Sn", "2c", 0.25, 0.25, 0.6157], ["F", "2a", 0.75, 0.25, 0], ["F", "2c", 0.25, 0.25, 0.803], ["F", "4f", 0.75, 0.25, 0.3264]], "relaxed_in": "r²SCAN+rVV10", "before_relaxation": {"source": "a guess, made by putting other elements into another crystal's structure, with its cell estimated from like compounds, by learned potentials and a fit to DFT's volumes", "space_group": "P4/nmm", "origin_choice": 2, "cell": {"a": 4.4, "c": 11.413}, "sites": [["Ra", "2c", 0.25, 0.25, 0.1439], ["Sn", "2c", 0.25, 0.25, 0.617], ["F", "2a", 0.75, 0.25, 0], ["F", "2c", 0.25, 0.25, 0.8024], ["F", "4f", 0.75, 0.25, 0.325]]}}, "values": {"formation_energy_eV_per_atom": -3.348, "energy_above_hull_meV_per_atom": 0, "cohesive_energy_eV_per_atom": 4.8, "band_gap_eV": 3.84, "gap_is_direct": false, "least_direct_gap_eV": 3.92, "density_g_per_cm3": 6.65, "volume_Å3_per_atom": 17.51, "magnetic_order": "none", "formation_energy_with_spin_orbit_eV_per_atom": -3.341, "band_gap_with_spin_orbit_eV": 3.82, "least_direct_gap_with_spin_orbit_eV": 3.9, "dimensions_of_bonding": 2, "is_polar": false, "nearest_neighbours_Å": {"Sn–F": 2.08, "Ra–F": 2.69}, "neighbours": {"Ra": "12 F (4 at 2.69, 4 at 2.98 and 4 at 3.14 Å) [distorted RaF₁₂ cuboctahedron]", "Sn": "5 F (1 at 2.08 and 4 at 2.27 Å)", "F1": "4 Ra at 2.69 Å", "F2": "1 Sn at 2.08 Å and 4 Ra at 3.14 Å", "F3": "2 Sn at 2.27 Å (147° apart) and 2 Ra at 2.98 Å"}, "lowest_mixture_of_other_formulas": [{"formula": "RaSn2F6", "space_group": "C2/m", "share_of_atoms": 0.75, "formation_energy_eV_per_atom": -3.048, "structure_is_by_analogy": true}, {"formula": "RaF2", "space_group": "Fm-3m", "share_of_atoms": 0.25, "formation_energy_eV_per_atom": -4.109}], "energy_above_that_mixture_meV_per_atom": -35}, "notes_on_the_results": {"notes": ["Through its 12 F, Ra shares faces with 4 Ra and 4 Sn, edges with 4 Ra, and corners with 4 Ra. Through its 5 F, Sn shares faces with 4 Ra, and corners with 4 Sn (Sn–F–Sn 147°).", "The strongest bonds, judged by their lengths, form layers, and the shortest contact between those is F–F at 3.85 Å.", "The relaxed crystal is itself among the listed phases, one built by analogy with a form of BaSnF₄.", "No moments survive from a start with parallel spins.", "The band gap is indirect, from a point near k = (0.29, 0.29, 0.33) to M. The least direct gap lies at M. Here k is in the reciprocal axes of the conventional cell."]}, "run_times": {"relaxation_and_ground_state": ["The learned potential PET-MAD, first guess at the structure, which DFT may not use (12 atoms): 16 s on 4 vCPUs (AMD EPYC).", "r²SCAN+rVV10 single point, 2 runs (12 atoms): 12 s (32 k-points) and 21 s (50 k-points, spin-polarised) on 4 vCPUs.", "r²SCAN+rVV10 relaxation (12 atoms, 50 k-points, 12 steps): 1.9 min on 4 vCPUs (Intel Xeon).", "r²SCAN+rVV10 relaxation (12 atoms, 196 k-points, 2 steps): 16 s on 16 vCPUs (Intel Xeon).", "r²SCAN+rVV10 single point with band energies, 4 runs (12 atoms, 50 k-points): from 17 s (bands at 5 k-points) to 26 s (bands at 42 k-points) on 4 vCPUs (Intel Xeon), summing to 80 s.", "r²SCAN+rVV10+SOC single point with band energies (12 atoms, 32 k-points, bands at 12 k-points): 38 s on 16 vCPUs (Intel Xeon).", "Together these used 31 vCPU-minutes."]}}